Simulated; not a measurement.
{"material": "amorphous Zn₅₇Sn₂₉Mg₁₄ oxide", "family": "amorphous oxide semiconductors", "design": {"base": "Zn", "second": "Sn", "second_percent": 29, "third": "Mg", "third_percent": 14, "fourth": null, "fourth_percent": 0}, "nominal_atomic_percent": {"Mg": 6.11, "O": 56.33, "Sn": 12.66, "Zn": 24.89}, "method": "One cell of this glass, which learned potentials quenched from the melt and DFT then relaxed. One cell's values scatter about the glass's. Springs kept the hot anions from pairing. So fast a quench leaves more disorder than a real glass has, and the composition may really crystallise or unmix. VASP then calculated the cells in r²SCAN+rVV10 at one k-point, without spin. A cell counts as relaxed if no force is over 0.15 eV/Å. A learned potential proposes how the ions follow a strain or a field, and directions in which it slides are pinned. That can leave one cell's modulus a fifth too high. The moduli are Voigt's averages, an upper bound. Neighbours are counted within 1.32 times the cation's usual distance to its three nearest anions, and their means are over the cations. The mean bond length averages each kind of bond's median. The formation energy is from the elements' crystals and molecules, whose runs had their own cutoff and k-meshes, with no correction. The electrons' responses are plain r²SCAN's. ε∞ is from our DFT code, by perturbation theory on a 3×3×3 mesh, with the cells as VASP had relaxed them. The ions' part of κ is VASP's, with Born charges from a finite field at one k-point. The spectrum is VASP's, of independent electrons on a 3×3×3 mesh, with the empty bands raised by HSE06's shift. Tauc's line is fitted where α is 30,000 to 200,000 per cm, and no gap is given where it ends well below the cells' lowest transitions. The index is at 633 nm, from our DFT code's ε∞, with that spectrum's dispersion.", "check_against_measurements": {"summary": "Against measurements on dense films and bulk glasses of oxides and oxynitrides, this method's mean error, and its root-mean-square error in a change, were: density 1% low and 5% (45 cases); Young's modulus 18% low and 21% (29 cases); index 1% high and 3% (34 cases); dielectric constant κ 3% low and 37% (76 cases); Tauc gap 13% low and 23% (31 cases, and 1 with no value). Over amorphous materials of all sorts, they were 1% high and 2% for 50 bond lengths, and 1% high and 13% for 53 coordination numbers. No formation energy or thermal conductivity was compared. Those cases had ε∞ from VASP's finite field at one k-point, so the index and κ with our DFT code's ε∞ haven't been compared with measurements.", "properties": {"density": {"bar": "met", "least_change_taken_as_resolved": "12%"}, "Young's modulus": {"bar": "missed, with an error in a change of 21% (23% among films), against a bar of 11% and 64% for predicting no change", "least_change_taken_as_resolved": "26%"}, "refractive index": {"bar": "missed, with an error in a change of 4.1% among films, against a bar of 3.5% and 19% for predicting no change", "least_change_taken_as_resolved": "7%"}, "dielectric constant κ": {"bar": "missed, with an error in a change of 37% (45% among films), against a bar of 15% and 90% for predicting no change", "least_change_taken_as_resolved": "57%"}, "mean bond length": {"bar": "missed, with an error in a change of 2.7% among films, against a bar of 2% and 22% for predicting no change", "least_change_taken_as_resolved": "4%"}, "mean coordination number": {"bar": "missed, with an error in a change of 13% (15% among films), against a bar of 10% and 69% for predicting no change", "least_change_taken_as_resolved": "17%"}}}, "atoms_in_the_cell": {"Mg": 6, "O": 57, "Sn": 13, "Zn": 25}, "density_g_per_cm3": 5.731, "youngs_modulus_gpa": 109.676, "mean_coordination": 4.818, "mean_bond_length_angstrom": 2.027, "formation_energy_ev_per_atom": -1.791, "static_dielectric_constant": 15.532, "refractive_index": 2.071, "bulk_modulus_gpa": 107.915, "shear_modulus_gpa": 41.213, "electronic_dielectric_constant": 4.079, "hse06_gap_between_levels_at_gamma_ev": 2.308, "failures": [], "structure_from_the_learned_potential": {"cubic_cell_side_angstrom": 10.738, "positions_angstrom": {"Mg": [[9.683, 2.812, 10.05], [7.114, 4.783, 10.333], [7.818, 0.143, 4.092], [2.516, 10.043, 2.918], [4.012, 5.071, 5.406], [1.832, 6.221, 8.553]], "O": [[5.686, 3.938, 9.339], [8.124, 9.804, 0.225], [0.03, 5.623, 7.848], [2.76, 8.448, 1.648], [1.677, 7.659, 7.183], [8.72, 1.871, 0.653], [3.128, 1.746, 9.346], [2.501, 4.514, 9.109], [9.124, 4.786, 10.167], [0.849, 2.272, 0.302], [4.711, 4.026, 3.888], [9.713, 7.173, 5.029], [3.569, 9.068, 4.35], [9.22, 2.249, 6.057], [8.183, 2.936, 8.447], [7.964, 7.319, 2.422], [3.271, 9.799, 9.734], [0.099, 2.722, 8.345], [1.008, 8.839, 3.638], [8.249, 5.325, 7.345], [7.131, 6.757, 9.401], [6.569, 4.477, 1.513], [5.402, 5.656, 6.706], [7.454, 7.808, 6.566], [2.514, 6.447, 5.118], [2.693, 0.634, 1.484], [7.081, 10.724, 5.981], [10.581, 4.414, 5.249], [3.8, 3.274, 1.164], [1.569, 1.508, 6.596], [6.158, 2.628, 6.466], [4.755, 6.738, 3.14], [9.666, 4.48, 2.578], [0.195, 6.823, 2.192], [7.574, 2.057, 3.554], [2.394, 5.371, 2.635], [5.748, 1.366, 0.916], [8.833, 0.218, 8.126], [4.232, 6.067, 0.487], [0.282, 10.071, 0.548], [4.04, 0.409, 6.464], [6.366, 9.64, 3.653], [9.564, 7.343, 10.703], [4.689, 1.228, 4.074], [10.163, 10.234, 5.882], [4.244, 7.104, 8.841], [5.621, 8.669, 0.613], [3.192, 3.516, 6.235], [9.745, 8.359, 8.252], [7.714, 4.614, 4.558], [0.71, 10.645, 8.771], [5.933, 0.675, 8.933], [10.323, 1.749, 3.311], [4.854, 8.739, 6.741], [1.768, 7.533, 9.996], [1.963, 0.948, 3.906], [9.273, 9.997, 3.104]], "Sn": [[4.479, 4.918, 2.125], [3.098, 1.776, 5.322], [7.257, 1.357, 7.53], [9.82, 8.093, 3.291], [1.848, 0.454, 10.405], [9.702, 3.924, 7.185], [3.77, 8.004, 10.65], [2.744, 7.301, 3.31], [10.554, 0.932, 7.221], [5.894, 7.299, 7.689], [5.224, 10.093, 5.203], [9.164, 6.524, 8.863], [9.219, 3.185, 4.145]], "Zn": [[9.511, 9.803, 9.648], [1.046, 8.78, 8.53], [8.053, 6.237, 5.578], [6.092, 2.891, 4.563], [2.216, 2.957, 7.885], [5.947, 8.162, 2.572], [0.689, 8.134, 0.737], [3.093, 8.21, 6.115], [7.224, 2.473, 1.61], [4.999, 2.262, 10.059], [0.574, 6.562, 5.964], [2.335, 3.45, 10.683], [7.647, 7.936, 0.417], [4.284, 5.197, 9.477], [6.363, 10.514, 0.007], [7.708, 5.412, 2.794], [6.447, 4.198, 7.501], [4.296, 1.584, 2.169], [9.825, 5.656, 1.011], [4.127, 0.108, 8.331], [8.715, 9.241, 6.714], [9.353, 0.251, 1.377], [1.132, 1.844, 2.211], [0.204, 0.048, 4.248], [0.654, 5.079, 3.408]]}}, "structure_relaxed_by_dft": {"cubic_cell_side_angstrom": 10.706, "positions_angstrom": {"Mg": [[9.671, 2.801, 10.022], [7.113, 4.739, 10.285], [7.788, 0.144, 4.077], [2.523, 10.014, 2.907], [3.996, 5.068, 5.379], [1.84, 6.207, 8.513]], "O": [[5.669, 3.919, 9.302], [8.104, 9.772, 0.239], [0.041, 5.614, 7.815], [2.754, 8.43, 1.643], [1.678, 7.658, 7.165], [8.696, 1.873, 0.65], [3.12, 1.739, 9.311], [2.491, 4.506, 9.077], [9.117, 4.77, 10.135], [0.836, 2.27, 0.3], [4.672, 3.987, 3.871], [9.668, 7.145, 5.016], [3.565, 9.036, 4.338], [9.18, 2.238, 6.042], [8.156, 2.941, 8.434], [7.936, 7.288, 2.425], [3.256, 9.761, 9.707], [0.106, 2.714, 8.319], [1.006, 8.812, 3.629], [8.228, 5.32, 7.321], [7.11, 6.733, 9.371], [6.544, 4.461, 1.491], [5.392, 5.661, 6.65], [7.414, 7.799, 6.528], [2.476, 6.414, 5.101], [2.696, 0.629, 1.473], [7.068, 10.699, 5.961], [10.554, 4.38, 5.23], [3.789, 3.261, 1.147], [1.564, 1.507, 6.553], [6.125, 2.621, 6.453], [4.729, 6.705, 3.147], [9.636, 4.458, 2.576], [0.203, 6.794, 2.204], [7.552, 2.044, 3.536], [2.381, 5.342, 2.616], [5.729, 1.355, 0.915], [8.81, 0.222, 8.105], [4.213, 6.052, 0.488], [0.284, 10.053, 0.563], [4.022, 0.417, 6.442], [6.355, 9.6, 3.642], [9.54, 7.32, 10.685], [4.691, 1.212, 4.062], [10.144, 10.192, 5.865], [4.223, 7.073, 8.807], [5.605, 8.634, 0.607], [3.181, 3.528, 6.22], [9.71, 8.34, 8.229], [7.673, 4.583, 4.544], [0.701, 10.621, 8.75], [5.919, 0.653, 8.908], [10.294, 1.731, 3.293], [4.838, 8.74, 6.748], [1.755, 7.495, 9.97], [1.972, 0.958, 3.883], [9.239, 9.964, 3.108]], "Sn": [[4.457, 4.9, 2.115], [3.107, 1.789, 5.301], [7.236, 1.358, 7.513], [9.779, 8.066, 3.28], [1.846, 0.46, 10.372], [9.677, 3.917, 7.164], [3.754, 7.975, 10.617], [2.715, 7.277, 3.296], [10.526, 0.929, 7.194], [5.873, 7.287, 7.668], [5.213, 10.068, 5.189], [9.146, 6.508, 8.842], [9.193, 3.162, 4.13]], "Zn": [[9.481, 9.789, 9.623], [1.037, 8.758, 8.522], [7.995, 6.219, 5.548], [6.089, 2.898, 4.553], [2.215, 2.942, 7.862], [5.928, 8.119, 2.572], [0.681, 8.117, 0.739], [3.087, 8.2, 6.091], [7.191, 2.467, 1.602], [4.973, 2.247, 10.027], [0.558, 6.579, 5.957], [2.316, 3.451, 10.647], [7.615, 7.907, 0.418], [4.277, 5.176, 9.455], [6.338, 10.473, 0.014], [7.684, 5.382, 2.776], [6.421, 4.2, 7.469], [4.285, 1.584, 2.17], [9.829, 5.627, 1.009], [4.117, 0.081, 8.297], [8.684, 9.214, 6.687], [9.323, 0.257, 1.388], [1.146, 1.843, 2.205], [0.216, 0.041, 4.232], [0.657, 5.058, 3.43]]}}, "run_times": ["r²SCAN response to a field in our DFT code, 4 runs (98 to 101 atoms): 28 to 33 s each on one H100."]}